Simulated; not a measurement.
{"formula": "MnPdSb6", "space_group": "C2/m", "property": "Bader charges", "method": {"name": "r²SCAN+rVV10, with Bader's analysis of the density", "program": "our DFT code", "known_error": "In our tests on over 100 crystals, our DFT code's and VASP's mean charges of an element differed by 0.01 e in the median, and by about 0.3 e at most, in perchlorates, where our DFT code's match a calculation with all the electrons."}, "notes": ["Sites are numbered by element in the order of the structure's list, and are given only where an element's atoms differ by 0.05 e or more.", "A Bader charge is not an oxidation state: in a salt it's usually smaller, and in an alloy it also counts how the atoms share the space.", "Our own script averages the atoms' charges, and gives any maximum of the density on a bond between two like atoms of a non-metal or metalloid to those atoms.", "Electrons between the atoms, as in an electride, count as an atom's unless the density has a maximum there.", "The values leave out spin–orbit coupling.", "The remaining notes are on the crystal's structure and ground state.", "r²SCAN+rVV10 can give a metal moments that are too large, or that the real one lacks, and can choose the wrong order."], "values": {"mean_charges_e": {"Mn": 0.53, "Pd": -0.52, "Sb": 0.0}, "charges_of_unlike_sites_e": {"Sb1": 0.22, "Sb2": -0.23, "Sb3": 0.0, "Sb4": 0.0}, "mean_basin_volumes_Å3": {"Mn": 13.7, "Pd": 20.3, "Sb": 29.2}}, "structure": {"cell": {"a": 13.408, "b": 9.444, "c": 9.452, "beta": 135.24}, "sites": [["Mn", "4e", 0.25, 0.25, 0], ["Pd", "4f", 0.25, 0.25, 0.5], ["Sb", "4i", 0.1561, 0, 0.308], ["Sb", "4i", 0.157, 0, 0.0027], ["Sb", "8j", 0.0013, 0.3469, 0.8449], ["Sb", "8j", 0.1531, 0.1565, 0.6535]], "relaxed_in": "r²SCAN+rVV10", "starting_structure": "a calculated one from the Alexandria database"}, "ground_state": {"method": "r²SCAN+rVV10", "program": "our DFT code", "energy_above_hull_meV_per_atom": 33, "magnetic_order": "antiferromagnetic"}, "run_times": {"this_property": ["Our DFT code, r²SCAN+rVV10 single point with Bader charges (16 atoms, 6×6×6 k-mesh, spin-polarised): 3.2 min on 16 vCPUs (AMD EPYC)."]}}